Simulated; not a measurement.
{"series": "Guests on Al's site in Y3Al5O12 (Ia-3d)", "what_changes": "the guest", "about": "These values are gathered from the members' own records, and the series may have further members that aren't given here. A pair of members is compared in the methods that have both. The methods disagree on it if two put it in opposite orders, each by more than any stated margin, and it's otherwise too close to tell if one is within that margin. Signs are counted likewise. A percentage is null where the mean size is within the margin. Agreement between methods doesn't show that they're right.", "quantities": [{"quantity": "the donor level, at which it stops being positive, in eV below the conduction-band bottom", "methods_and_checks": ["Each member is one guest atom in a supercell at one k-point, corrected for the cell's size, and usually by a larger cell in r²SCAN, which in narrow gaps has four. With VASP its structures were searched for in PBEsol and relaxed in r²SCAN, with rVV10 where that is named. The hybrids HSE06 and DD-RSH-CAM, in our DFT code, start mainly from those and from each other's, and r²SCAN's levels are set against HSE06's band edges, so the three aren't independent. Spin–orbit coupling is left out. Where an element has several sites, members may be on different ones. A value that isn't settled is left out, and the members' own records have further doubts. On 104 measured levels r²SCAN was 14% of the gap off on average, which passed our mark. It missed on 3d metals on a site and in Ge. On 105 measured levels HSE06 was 13% of the gap off on average, which passed our mark. It missed on 3d metals on a site, on interstitials and in Ge. On 98 measured levels DD-RSH-CAM was 16% of the gap off on average, which passed our mark. It missed on 3d metals on a site, on interstitials, in Ge, on single acceptors, on interstitial hydrogen and on 3d metals. The tests of the method as it's run here weren't blind: the calculation, and our rules for which values count, were refined after results on those cases had been seen, though nothing was fitted to them. In earlier blind tests against measurement, all three passed our mark on hydrogen and missed it on single donors, and r²SCAN passed it on 3d metals and missed it on single acceptors. A level in the gap is never negative, so the tally of signs says nothing here."], "members": [{"member": "Li", "note": "It is (+1/−2) in HSE06. It is (+1/−1) in DD-RSH-CAM. It isn't settled in r²SCAN.", "HSE06": 4.66, "DD-RSH-CAM": 5.26}, {"member": "Be", "note": "It is (+2/−1) in HSE06. It is (+2/0) in DD-RSH-CAM. It isn't settled in r²SCAN.", "HSE06": 5.18, "DD-RSH-CAM": 5.75}, {"member": "B", "note": "It rests on a trapped carrier's orbital in r²SCAN. It isn't settled in DD-RSH-CAM.", "r²SCAN": 4.75, "HSE06": 5.19}, {"member": "C", "note": "It is (+1/−1) in each method.", "r²SCAN": 1.28, "HSE06": 1.19, "DD-RSH-CAM": 1.69}, {"member": "Na", "note": "None is counted, though there may be one, in each method."}, {"member": "Mg", "note": "It is (+1/−1) in HSE06 and DD-RSH-CAM. It isn't settled in r²SCAN.", "HSE06": 5.5, "DD-RSH-CAM": 6.08}, {"member": "Si", "note": "It isn't settled in r²SCAN.", "HSE06": 0.27, "DD-RSH-CAM": 0.8}, {"member": "P", "note": "It is (+2/0) in each method.", "r²SCAN": 1.1, "HSE06": 1.11, "DD-RSH-CAM": 1.56}, {"member": "K", "note": "It is (+2/0) in DD-RSH-CAM. It isn't settled in r²SCAN and HSE06. It has no larger supercell. In HSE06 and DD-RSH-CAM a state came from a start with a further trapped hole, which r²SCAN wasn't given.", "DD-RSH-CAM": 5.98}, {"member": "Ca", "note": "It is (+1/−1) in HSE06 and DD-RSH-CAM. It isn't settled in r²SCAN.", "HSE06": 5.4, "DD-RSH-CAM": 6.0}, {"member": "Sc", "note": "None was found in r²SCAN. It isn't settled in HSE06 and DD-RSH-CAM."}, {"member": "Ti", "r²SCAN": 1.73, "HSE06": 2.12, "DD-RSH-CAM": 3.11}, {"member": "V", "r²SCAN": 3.06, "HSE06": 3.52, "DD-RSH-CAM": 4.77}, {"member": "Cr", "note": "It has no larger supercell.", "r²SCAN": 4.2, "HSE06": 4.68, "DD-RSH-CAM": 6.12}, {"member": "Fe", "r²SCAN": 4.73, "HSE06": 5.32, "DD-RSH-CAM": 6.7}, {"member": "Co", "note": "It isn't settled in DD-RSH-CAM.", "r²SCAN": 4.51, "HSE06": 4.95}, {"member": "Ni", "r²SCAN": 4.18, "HSE06": 4.81, "DD-RSH-CAM": 7.37}, {"member": "Cu", "r²SCAN": 5.27, "HSE06": 5.95, "DD-RSH-CAM": 6.71}, {"member": "Zn", "note": "It is (+2/−1) in HSE06. It is (+2/0) in DD-RSH-CAM. It isn't settled in r²SCAN.", "HSE06": 5.45, "DD-RSH-CAM": 6.06}, {"member": "Ga", "note": "None was found in r²SCAN. It isn't settled in HSE06 and DD-RSH-CAM."}, {"member": "Ge", "note": "It is (+1/−1) in HSE06 and DD-RSH-CAM. It isn't settled in r²SCAN.", "HSE06": 0.9, "DD-RSH-CAM": 1.32}, {"member": "As", "note": "It is (+2/0) in each method.", "r²SCAN": 2.71, "HSE06": 2.67, "DD-RSH-CAM": 3.01}, {"member": "Sr", "note": "It is (+1/−1) in HSE06 and DD-RSH-CAM. It isn't settled in r²SCAN.", "HSE06": 5.4, "DD-RSH-CAM": 6.0}, {"member": "Zr", "note": "It rests on a trapped carrier's orbital in r²SCAN.", "r²SCAN": 0.94, "HSE06": 0.44, "DD-RSH-CAM": 0.95}, {"member": "Nb", "r²SCAN": 1.4, "HSE06": 1.5, "DD-RSH-CAM": 2.19}, {"member": "Mo", "r²SCAN": 2.62, "HSE06": 2.77, "DD-RSH-CAM": 3.63}, {"member": "Ru", "r²SCAN": 3.06, "HSE06": 3.33, "DD-RSH-CAM": 4.11}, {"member": "Rh", "r²SCAN": 4.16, "HSE06": 4.46, "DD-RSH-CAM": 5.38}, {"member": "Pd", "r²SCAN": 3.21, "HSE06": 3.46, "DD-RSH-CAM": 4.46}, {"member": "Ag", "r²SCAN": 4.61, "HSE06": 4.95, "DD-RSH-CAM": 6.12}, {"member": "Cd", "note": "None is counted, though there may be one, in r²SCAN.", "HSE06": 5.47, "DD-RSH-CAM": 6.34}, {"member": "In", "note": "None was found in r²SCAN. It isn't settled in HSE06 and DD-RSH-CAM."}, {"member": "Sn", "note": "It is (+1/−1) in HSE06 and DD-RSH-CAM. It isn't settled in r²SCAN.", "HSE06": 0.85, "DD-RSH-CAM": 1.27}, {"member": "Sb", "note": "It is (+2/0) in each method.", "r²SCAN": 2.13, "HSE06": 2.15, "DD-RSH-CAM": 2.51}, {"member": "Ba", "note": "It is (+1/−1) in HSE06 and DD-RSH-CAM. It isn't settled in r²SCAN.", "HSE06": 4.28, "DD-RSH-CAM": 4.88}, {"member": "La", "note": "It rests on a trapped carrier's orbital in r²SCAN.", "r²SCAN": 5.3, "HSE06": 5.89, "DD-RSH-CAM": 6.49}, {"member": "Ce", "r²SCAN": 2.27, "HSE06": 2.53, "DD-RSH-CAM": 3.08}, {"member": "Gd", "note": "None was found in r²SCAN. It isn't settled in HSE06 and DD-RSH-CAM. Its 4f electrons are held in the core."}, {"member": "Er", "note": "None was found in r²SCAN. It isn't settled in HSE06 and DD-RSH-CAM. Its 4f electrons are held in the core."}, {"member": "Ta", "r²SCAN": 0.77, "HSE06": 0.75, "DD-RSH-CAM": 1.37}, {"member": "W", "r²SCAN": 1.91, "HSE06": 1.93, "DD-RSH-CAM": 2.69}, {"member": "Re", "r²SCAN": 1.34, "HSE06": 1.35, "DD-RSH-CAM": 1.93}, {"member": "Ir", "r²SCAN": 3.55, "HSE06": 3.68, "DD-RSH-CAM": 4.48}, {"member": "Au", "note": "It has no larger supercell.", "r²SCAN": 4.61, "HSE06": 4.84, "DD-RSH-CAM": 5.27}, {"member": "Pb", "note": "It is (+1/−1) in each method.", "r²SCAN": 2.5, "HSE06": 2.51, "DD-RSH-CAM": 3.0}, {"member": "Bi", "note": "It is (+2/0) in HSE06 and DD-RSH-CAM.", "r²SCAN": 3.78, "HSE06": 3.78, "DD-RSH-CAM": 4.26}], "agreement": {"margin": 0.05, "all methods": {"on_each_member's_sign": {"agree": 39, "disagree": 0}, "on_each_pair's_order": {"agree": 650, "disagree": 44, "too_close_to_tell": 25}}, "DD-RSH-CAM against HSE06": {"on_each_member's_sign": {"agree": 37, "disagree": 0}, "on_each_pair's_order": {"agree": 610, "disagree": 36, "too_close_to_tell": 20}, "mean_difference": 0.748, "mean_absolute_difference_as_percent_of_the_mean_size": 22.1, "mean_absolute_difference_in_changes_between_members_as_percent_of_their_mean_size": 18.4}, "r²SCAN against HSE06": {"on_each_member's_sign": {"agree": 28, "disagree": 0}, "on_each_pair's_order": {"agree": 362, "disagree": 5, "too_close_to_tell": 11}, "mean_difference": -0.22, "mean_absolute_difference_as_percent_of_the_mean_size": 8.1, "mean_absolute_difference_in_changes_between_members_as_percent_of_their_mean_size": 15.9}}}, {"quantity": "the acceptor level, at which it turns negative, in eV above the valence-band top", "methods_and_checks": ["Each member is one guest atom in a supercell at one k-point, corrected for the cell's size, and usually by a larger cell in r²SCAN, which in narrow gaps has four. With VASP its structures were searched for in PBEsol and relaxed in r²SCAN, with rVV10 where that is named. The hybrids HSE06 and DD-RSH-CAM, in our DFT code, start mainly from those and from each other's, and r²SCAN's levels are set against HSE06's band edges, so the three aren't independent. Spin–orbit coupling is left out. Where an element has several sites, members may be on different ones. A value that isn't settled is left out, and the members' own records have further doubts. On 104 measured levels r²SCAN was 14% of the gap off on average, which passed our mark. It missed on 3d metals on a site and in Ge. On 105 measured levels HSE06 was 13% of the gap off on average, which passed our mark. It missed on 3d metals on a site, on interstitials and in Ge. On 98 measured levels DD-RSH-CAM was 16% of the gap off on average, which passed our mark. It missed on 3d metals on a site, on interstitials, in Ge, on single acceptors, on interstitial hydrogen and on 3d metals. The tests of the method as it's run here weren't blind: the calculation, and our rules for which values count, were refined after results on those cases had been seen, though nothing was fitted to them. In earlier blind tests against measurement, all three passed our mark on hydrogen and missed it on single donors, and r²SCAN passed it on 3d metals and missed it on single acceptors. A level in the gap is never negative, so the tally of signs says nothing here."], "members": [{"member": "Li", "note": "It is (+1/−2) in HSE06. It is (+1/−1) in DD-RSH-CAM. It isn't settled in r²SCAN.", "HSE06": 1.62, "DD-RSH-CAM": 2.82}, {"member": "Be", "note": "It is (+2/−1) in HSE06. It rests on a trapped carrier's orbital in r²SCAN.", "r²SCAN": 1.65, "HSE06": 1.1, "DD-RSH-CAM": 2.57}, {"member": "B", "note": "None was found in r²SCAN and HSE06. It isn't settled in DD-RSH-CAM."}, {"member": "C", "note": "It is (+1/−1) in each method.", "r²SCAN": 4.98, "HSE06": 5.09, "DD-RSH-CAM": 6.39}, {"member": "Na", "note": "It is (0/−2) in HSE06. It isn't settled in r²SCAN.", "HSE06": 1.3, "DD-RSH-CAM": 2.49}, {"member": "Mg", "note": "It is (+1/−1) in HSE06 and DD-RSH-CAM. It rests on a trapped carrier's orbital in r²SCAN.", "r²SCAN": 1.16, "HSE06": 0.78, "DD-RSH-CAM": 2.0}, {"member": "Si", "note": "None is counted, though there may be one, in each method."}, {"member": "P", "note": "None is counted, though there may be one, in each method."}, {"member": "K", "note": "It isn't settled in r²SCAN. It has no larger supercell. In HSE06 and DD-RSH-CAM a state came from a start with a further trapped hole, which r²SCAN wasn't given.", "HSE06": 1.16, "DD-RSH-CAM": 2.45}, {"member": "Ca", "note": "It is (+1/−1) in HSE06 and DD-RSH-CAM. It rests on a trapped carrier's orbital in r²SCAN.", "r²SCAN": 1.21, "HSE06": 0.89, "DD-RSH-CAM": 2.08}, {"member": "Sc", "note": "None was found in r²SCAN. It isn't settled in HSE06 and DD-RSH-CAM."}, {"member": "Ti", "r²SCAN": 6.02, "HSE06": 6.13, "DD-RSH-CAM": 7.33}, {"member": "V", "r²SCAN": 5.02, "HSE06": 5.07, "DD-RSH-CAM": 6.18}, {"member": "Cr", "note": "It has no larger supercell.", "r²SCAN": 6.09, "HSE06": 5.75, "DD-RSH-CAM": 6.74}, {"member": "Fe", "r²SCAN": 4.46, "HSE06": 4.18, "DD-RSH-CAM": 5.64}, {"member": "Co", "note": "It isn't settled in DD-RSH-CAM.", "r²SCAN": 3.59, "HSE06": 2.9}, {"member": "Ni", "r²SCAN": 2.59, "HSE06": 2.1, "DD-RSH-CAM": 2.95}, {"member": "Cu", "r²SCAN": 3.04, "HSE06": 2.47, "DD-RSH-CAM": 3.22}, {"member": "Zn", "note": "It is (+2/−1) in HSE06. It rests on a trapped carrier's orbital in r²SCAN.", "r²SCAN": 1.48, "HSE06": 0.83, "DD-RSH-CAM": 2.15}, {"member": "Ga", "note": "None was found in r²SCAN. It isn't settled in HSE06 and DD-RSH-CAM."}, {"member": "Ge", "note": "It is (+1/−1) in HSE06 and DD-RSH-CAM. It isn't settled in r²SCAN.", "HSE06": 5.38, "DD-RSH-CAM": 6.76}, {"member": "As", "note": "None is counted, though there may be one, in each method."}, {"member": "Sr", "note": "It is (+1/−1) in HSE06 and DD-RSH-CAM. It rests on a trapped carrier's orbital in r²SCAN.", "r²SCAN": 1.35, "HSE06": 0.88, "DD-RSH-CAM": 2.08}, {"member": "Zr", "note": "None is counted, though there may be one, in r²SCAN.", "HSE06": 6.01, "DD-RSH-CAM": 7.28}, {"member": "Nb", "r²SCAN": 5.67, "HSE06": 5.75, "DD-RSH-CAM": 6.94}, {"member": "Mo", "note": "None is counted, though there may be one, in r²SCAN. It isn't settled in HSE06 and DD-RSH-CAM."}, {"member": "Ru", "r²SCAN": 4.43, "HSE06": 4.38, "DD-RSH-CAM": 5.51}, {"member": "Rh", "r²SCAN": 5.05, "HSE06": 4.93, "DD-RSH-CAM": 5.88}, {"member": "Pd", "r²SCAN": 3.55, "HSE06": 3.34, "DD-RSH-CAM": 4.0}, {"member": "Ag", "r²SCAN": 2.92, "HSE06": 2.59, "DD-RSH-CAM": 3.47}, {"member": "Cd", "note": "It rests on a trapped carrier's orbital in r²SCAN.", "r²SCAN": 1.68, "HSE06": 1.12, "DD-RSH-CAM": 1.87}, {"member": "In", "note": "None was found in r²SCAN. It isn't settled in HSE06 and DD-RSH-CAM."}, {"member": "Sn", "note": "It is (+1/−1) in HSE06 and DD-RSH-CAM. It isn't settled in r²SCAN.", "HSE06": 5.44, "DD-RSH-CAM": 6.81}, {"member": "Sb", "note": "None is counted, though there may be one, in each method."}, {"member": "Ba", "note": "It is (+1/−1) in HSE06 and DD-RSH-CAM. It rests on a trapped carrier's orbital in r²SCAN.", "r²SCAN": 2.2, "HSE06": 2.01, "DD-RSH-CAM": 3.2}, {"member": "La", "note": "None is counted, though there may be one, in r²SCAN. It isn't settled in HSE06 and DD-RSH-CAM."}, {"member": "Ce", "note": "None was found in r²SCAN.", "HSE06": 6.18, "DD-RSH-CAM": 7.44}, {"member": "Gd", "note": "None was found in r²SCAN. It isn't settled in HSE06 and DD-RSH-CAM. Its 4f electrons are held in the core."}, {"member": "Er", "note": "None was found in r²SCAN. It isn't settled in HSE06 and DD-RSH-CAM. Its 4f electrons are held in the core."}, {"member": "Ta", "r²SCAN": 5.75, "HSE06": 5.83, "DD-RSH-CAM": 7.26}, {"member": "W", "r²SCAN": 5.97, "HSE06": 6.1, "DD-RSH-CAM": 7.48}, {"member": "Re", "note": "It is (0/−2) in DD-RSH-CAM.", "r²SCAN": 5.47, "HSE06": 5.64, "DD-RSH-CAM": 7.04}, {"member": "Ir", "note": "It is (0/−2) in r²SCAN.", "r²SCAN": 5.75, "HSE06": 5.82, "DD-RSH-CAM": 6.9}, {"member": "Au", "note": "It has no larger supercell.", "r²SCAN": 2.97, "HSE06": 2.94, "DD-RSH-CAM": 3.89}, {"member": "Pb", "note": "It is (+1/−1) in each method.", "r²SCAN": 3.75, "HSE06": 3.77, "DD-RSH-CAM": 5.08}, {"member": "Bi", "note": "None is counted, though there may be one, in each method."}], "agreement": {"margin": 0.05, "all methods": {"on_each_member's_sign": {"agree": 33, "disagree": 0}, "on_each_pair's_order": {"agree": 478, "disagree": 21, "too_close_to_tell": 22}}, "DD-RSH-CAM against HSE06": {"on_each_member's_sign": {"agree": 32, "disagree": 0}, "on_each_pair's_order": {"agree": 465, "disagree": 13, "too_close_to_tell": 18}, "mean_difference": 1.17, "mean_absolute_difference_as_percent_of_the_mean_size": 32.0, "mean_absolute_difference_in_changes_between_members_as_percent_of_their_mean_size": 10.5}, "r²SCAN against HSE06": {"on_each_member's_sign": {"agree": 26, "disagree": 0}, "on_each_pair's_order": {"agree": 303, "disagree": 8, "too_close_to_tell": 14}, "mean_difference": 0.208, "mean_absolute_difference_as_percent_of_the_mean_size": 7.6, "mean_absolute_difference_in_changes_between_members_as_percent_of_their_mean_size": 14.3}}}, {"quantity": "formation energy from the elements at 0 K, with the Fermi level in mid-gap, in eV", "methods_and_checks": ["The guest comes from its element at 0 K, and any atom that it replaces returns to its own, so no compound limits their chemical potentials. The Fermi level is in the middle of HSE06's gap, and each method has its own lowest charge there. The elements have r²SCAN's structures and magnetic orders in each method, but for weak moments and moves worth under 0.05 eV, and any change that r²SCAN found in a larger supercell is added in each. Unless it's noted otherwise, the r²SCAN and rev-vdW-DF2 values are VASP's, shifted by our DFT code's difference from it on single points in r²SCAN. The HSE06 value comes from the same code and supercells as its levels, with no dispersion forces. The rev-vdW-DF2 value comes from single points in VASP on r²SCAN's structures and spins, at each charge within 0.5 eV of the lowest in r²SCAN. HSE06's and rev-vdW-DF2's formation energies haven't been checked against measurements."], "members": [{"member": "Li", "r²SCAN": 4.77, "HSE06": 4.62, "rev-vdW-DF2": 4.43}, {"member": "Be", "r²SCAN": 2.32, "HSE06": 2.27, "rev-vdW-DF2": 1.96}, {"member": "B", "r²SCAN": 2.46, "HSE06": 2.31, "rev-vdW-DF2": 2.1}, {"member": "C", "note": "The shift of VASP's values is 0.24 eV downwards.", "r²SCAN": 6.46, "HSE06": 6.11, "rev-vdW-DF2": 6.07}, {"member": "Na", "r²SCAN": 6.0, "HSE06": 5.99, "rev-vdW-DF2": 5.88}, {"member": "Mg", "r²SCAN": 1.92, "HSE06": 1.94, "rev-vdW-DF2": 1.82}, {"member": "Si", "r²SCAN": -0.04, "HSE06": -0.11, "rev-vdW-DF2": 0.01}, {"member": "P", "r²SCAN": 2.0, "HSE06": 1.72, "rev-vdW-DF2": 2.19}, {"member": "K", "note": "It has no larger supercell. In HSE06 and DD-RSH-CAM a state came from a start with a further trapped hole, which r²SCAN wasn't given.", "r²SCAN": 8.44, "HSE06": 8.42, "rev-vdW-DF2": 8.08}, {"member": "Ca", "r²SCAN": 2.27, "HSE06": 2.3, "rev-vdW-DF2": 2.08}, {"member": "Sc", "r²SCAN": -1.11, "rev-vdW-DF2": -1.03}, {"member": "Ti", "note": "HSE06's value rests on elemental Ti, and a hybrid is poorly suited to a metal with partly filled d bands.", "r²SCAN": -0.64, "HSE06": -0.77, "rev-vdW-DF2": -0.48}, {"member": "V", "note": "The charge in mid-gap is +1 in r²SCAN, 0 in HSE06, +1 in rev-vdW-DF2. HSE06's value rests on elemental V, and a hybrid is poorly suited to a metal with partly filled d bands. The shift of VASP's values is 0.23 eV downwards.", "r²SCAN": 1.69, "HSE06": 0.84, "rev-vdW-DF2": 2.01}, {"member": "Cr", "note": "HSE06's value rests on elemental Cr, and a hybrid is poorly suited to a magnetic metal. It has no larger supercell.", "r²SCAN": 2.2, "HSE06": 1.9, "rev-vdW-DF2": 2.81}, {"member": "Fe", "note": "HSE06's value rests on elemental Fe, and a hybrid is poorly suited to a magnetic metal.", "r²SCAN": 4.32, "HSE06": 3.69, "rev-vdW-DF2": 4.72}, {"member": "Co", "note": "The charge in mid-gap is 0 in r²SCAN, −1 in HSE06, 0 in rev-vdW-DF2. HSE06's value rests on elemental Co, and a hybrid is poorly suited to a magnetic metal.", "r²SCAN": 5.46, "HSE06": 4.68, "rev-vdW-DF2": 5.64}, {"member": "Ni", "note": "HSE06's value rests on elemental Ni, and a hybrid is poorly suited to a magnetic metal.", "r²SCAN": 5.76, "HSE06": 4.82, "rev-vdW-DF2": 6.45}, {"member": "Cu", "r²SCAN": 7.27, "HSE06": 6.81, "rev-vdW-DF2": 7.35}, {"member": "Zn", "r²SCAN": 4.68, "HSE06": 4.55, "rev-vdW-DF2": 4.57}, {"member": "Ga", "r²SCAN": 2.98, "rev-vdW-DF2": 2.95}, {"member": "Ge", "note": "The shift of VASP's values is 0.21 eV downwards.", "r²SCAN": 3.65, "HSE06": 3.5, "rev-vdW-DF2": 3.67}, {"member": "As", "r²SCAN": 6.39, "HSE06": 6.18, "rev-vdW-DF2": 6.32}, {"member": "Sr", "r²SCAN": 3.96, "HSE06": 3.9, "rev-vdW-DF2": 3.78}, {"member": "Zr", "note": "HSE06's value rests on elemental Zr, and a hybrid is poorly suited to a metal with partly filled d bands.", "r²SCAN": -1.11, "HSE06": -1.22, "rev-vdW-DF2": -0.88}, {"member": "Nb", "note": "HSE06's value rests on elemental Nb, and a hybrid is poorly suited to a metal with partly filled d bands.", "r²SCAN": 1.15, "HSE06": 1.11, "rev-vdW-DF2": 1.31}, {"member": "Mo", "r²SCAN": 4.07, "rev-vdW-DF2": 4.38}, {"member": "Ru", "note": "The charge in mid-gap is +1 in r²SCAN, 0 in HSE06, +1 in rev-vdW-DF2. HSE06's value rests on elemental Ru, and a hybrid is poorly suited to a metal with partly filled d bands. The shift of VASP's values is 0.21 eV downwards.", "r²SCAN": 6.56, "HSE06": 5.98, "rev-vdW-DF2": 6.78}, {"member": "Rh", "note": "HSE06's value rests on elemental Rh, and a hybrid is poorly suited to a metal with partly filled d bands.", "r²SCAN": 6.42, "HSE06": 5.78, "rev-vdW-DF2": 6.47}, {"member": "Pd", "note": "The charge in mid-gap is 0 in r²SCAN, 0 in HSE06, +1 in rev-vdW-DF2. HSE06's value rests on elemental Pd, and a hybrid is poorly suited to a metal with partly filled d bands.", "r²SCAN": 8.13, "HSE06": 7.89, "rev-vdW-DF2": 8.02}, {"member": "Ag", "r²SCAN": 9.35, "HSE06": 9.37, "rev-vdW-DF2": 9.18}, {"member": "Cd", "r²SCAN": 6.39, "HSE06": 6.38, "rev-vdW-DF2": 6.41}, {"member": "In", "r²SCAN": 4.28, "HSE06": 4.39, "rev-vdW-DF2": 4.53}, {"member": "Sn", "r²SCAN": 4.07, "HSE06": 4.1, "rev-vdW-DF2": 4.21}, {"member": "Sb", "r²SCAN": 5.52, "HSE06": 5.51, "rev-vdW-DF2": 5.8}, {"member": "Ba", "r²SCAN": 6.5, "HSE06": 6.43, "rev-vdW-DF2": 6.21}, {"member": "La", "note": "HSE06's value rests on elemental La, and a hybrid is poorly suited to a metal with partly filled d bands.", "r²SCAN": 2.01, "HSE06": 1.84, "rev-vdW-DF2": 2.02}, {"member": "Ce", "note": "HSE06's value rests on elemental Ce, and a hybrid is poorly suited to a metal with partly filled d bands.", "r²SCAN": 0.71, "HSE06": 0.1, "rev-vdW-DF2": 0.91}, {"member": "Gd", "note": "The shift of VASP's values is 0.28 eV upwards. The 4f electrons of Gd are held in the core, in the metal too, which may move all these values alike by some tenths of an eV. Its 4f electrons are held in the core.", "r²SCAN": 0.61, "HSE06": 0.56, "rev-vdW-DF2": 0.77}, {"member": "Er", "note": "The shift of VASP's values is 0.38 eV upwards. The 4f electrons of Er are held in the core, in the metal too, which may move all these values alike by some tenths of an eV. Its 4f electrons are held in the core.", "r²SCAN": -0.11, "HSE06": -0.09, "rev-vdW-DF2": 0.09}, {"member": "Hf", "note": "HSE06's value rests on elemental Hf, and a hybrid is poorly suited to a metal with partly filled d bands. The shift of VASP's values is 0.23 eV upwards.", "r²SCAN": -1.46, "HSE06": -1.46, "rev-vdW-DF2": -1.12}, {"member": "Ta", "note": "HSE06's value rests on elemental Ta, and a hybrid is poorly suited to a metal with partly filled d bands.", "r²SCAN": 0.32, "HSE06": 0.3, "rev-vdW-DF2": 0.56}, {"member": "W", "note": "HSE06's value rests on elemental W, and a hybrid is poorly suited to a metal with partly filled d bands. The shift of VASP's values is 0.37 eV downwards.", "r²SCAN": 4.17, "HSE06": 4.19, "rev-vdW-DF2": 4.28}, {"member": "Re", "note": "HSE06's value rests on elemental Re, and a hybrid is poorly suited to a metal with partly filled d bands. The shift of VASP's values is 0.34 eV downwards.", "r²SCAN": 5.4, "HSE06": 5.09, "rev-vdW-DF2": 5.79}, {"member": "Ir", "note": "HSE06's value rests on elemental Ir, and a hybrid is poorly suited to a metal with partly filled d bands.", "r²SCAN": 7.35, "HSE06": 6.79, "rev-vdW-DF2": 7.34}, {"member": "Au", "note": "It has no larger supercell.", "r²SCAN": 10.28, "rev-vdW-DF2": 9.93}, {"member": "Pb", "r²SCAN": 7.4, "HSE06": 7.49, "rev-vdW-DF2": 7.41}, {"member": "Bi", "r²SCAN": 7.53, "HSE06": 7.52, "rev-vdW-DF2": 7.18}], "agreement": {"margin": 0.1, "all methods": {"on_each_member's_sign": {"agree": 44, "disagree": 0, "too_close_to_tell": 3}, "on_each_pair's_order": {"agree": 1003, "disagree": 36, "too_close_to_tell": 42}}, "rev-vdW-DF2 against r²SCAN": {"on_each_member's_sign": {"agree": 45, "disagree": 0, "too_close_to_tell": 2}, "on_each_pair's_order": {"agree": 1018, "disagree": 16, "too_close_to_tell": 47}, "mean_difference": 0.047, "mean_absolute_difference_as_percent_of_the_mean_size": 5.1, "mean_absolute_difference_in_changes_between_members_as_percent_of_their_mean_size": 8.5}, "HSE06 against r²SCAN": {"on_each_member's_sign": {"agree": 40, "disagree": 0, "too_close_to_tell": 3}, "on_each_pair's_order": {"agree": 861, "disagree": 10, "too_close_to_tell": 32}, "mean_difference": -0.205, "mean_absolute_difference_as_percent_of_the_mean_size": 5.3, "mean_absolute_difference_in_changes_between_members_as_percent_of_their_mean_size": 8.7}}}, {"quantity": "its charge with the Fermi level in mid-gap", "methods_and_checks": ["Each member is one guest atom in a supercell at one k-point, corrected for the cell's size, and usually by a larger cell in r²SCAN, which in narrow gaps has four. With VASP its structures were searched for in PBEsol and relaxed in r²SCAN, with rVV10 where that is named. The hybrids HSE06 and DD-RSH-CAM, in our DFT code, start mainly from those and from each other's, and r²SCAN's levels are set against HSE06's band edges, so the three aren't independent. Spin–orbit coupling is left out. Where an element has several sites, members may be on different ones. A value that isn't settled is left out, and the members' own records have further doubts. On 104 measured levels r²SCAN was 14% of the gap off on average, which passed our mark. It missed on 3d metals on a site and in Ge. On 105 measured levels HSE06 was 13% of the gap off on average, which passed our mark. It missed on 3d metals on a site, on interstitials and in Ge. On 98 measured levels DD-RSH-CAM was 16% of the gap off on average, which passed our mark. It missed on 3d metals on a site, on interstitials, in Ge, on single acceptors, on interstitial hydrogen and on 3d metals. The tests of the method as it's run here weren't blind: the calculation, and our rules for which values count, were refined after results on those cases had been seen, though nothing was fitted to them. In earlier blind tests against measurement, all three passed our mark on hydrogen and missed it on single donors, and r²SCAN passed it on 3d metals and missed it on single acceptors. In the tallies, a charge of 0 or two equal charges count as too close to tell."], "members": [{"member": "Li", "r²SCAN": -2.0, "HSE06": -2.0, "DD-RSH-CAM": -2.0}, {"member": "Be", "r²SCAN": -1.0, "HSE06": -1.0, "DD-RSH-CAM": -1.0}, {"member": "B", "r²SCAN": 0.0, "HSE06": 0.0, "DD-RSH-CAM": 0.0}, {"member": "C", "r²SCAN": 1.0, "HSE06": 1.0, "DD-RSH-CAM": 1.0}, {"member": "Na", "r²SCAN": -2.0, "HSE06": -2.0, "DD-RSH-CAM": -2.0}, {"member": "Mg", "r²SCAN": -1.0, "HSE06": -1.0, "DD-RSH-CAM": -1.0}, {"member": "Si", "r²SCAN": 1.0, "HSE06": 1.0, "DD-RSH-CAM": 1.0}, {"member": "P", "r²SCAN": 2.0, "HSE06": 2.0, "DD-RSH-CAM": 2.0}, {"member": "K", "note": "It has no larger supercell. In HSE06 and DD-RSH-CAM a state came from a start with a further trapped hole, which r²SCAN wasn't given.", "r²SCAN": -2.0, "HSE06": -2.0, "DD-RSH-CAM": -2.0}, {"member": "Ca", "r²SCAN": -1.0, "HSE06": -1.0, "DD-RSH-CAM": -1.0}, {"member": "Sc", "r²SCAN": 0.0, "DD-RSH-CAM": 0.0}, {"member": "Ti", "r²SCAN": 1.0, "HSE06": 1.0, "DD-RSH-CAM": 1.0}, {"member": "V", "r²SCAN": 1.0, "HSE06": 0.0, "DD-RSH-CAM": 0.0}, {"member": "Cr", "note": "It has no larger supercell.", "r²SCAN": 0.0, "HSE06": 0.0, "DD-RSH-CAM": 0.0}, {"member": "Fe", "r²SCAN": 0.0, "HSE06": 0.0, "DD-RSH-CAM": 0.0}, {"member": "Co", "r²SCAN": 0.0, "HSE06": -1.0}, {"member": "Ni", "r²SCAN": -1.0, "HSE06": -1.0, "DD-RSH-CAM": -1.0}, {"member": "Cu", "r²SCAN": -1.0, "HSE06": -1.0, "DD-RSH-CAM": -1.0}, {"member": "Zn", "r²SCAN": -1.0, "HSE06": -1.0, "DD-RSH-CAM": -1.0}, {"member": "Ga", "r²SCAN": 0.0, "DD-RSH-CAM": 0.0}, {"member": "Ge", "r²SCAN": 1.0, "HSE06": 1.0, "DD-RSH-CAM": 1.0}, {"member": "As", "r²SCAN": 2.0, "HSE06": 2.0, "DD-RSH-CAM": 2.0}, {"member": "Sr", "r²SCAN": -1.0, "HSE06": -1.0, "DD-RSH-CAM": -1.0}, {"member": "Zr", "r²SCAN": 1.0, "HSE06": 1.0, "DD-RSH-CAM": 1.0}, {"member": "Nb", "r²SCAN": 2.0, "HSE06": 2.0, "DD-RSH-CAM": 2.0}, {"member": "Mo", "r²SCAN": 1.0}, {"member": "Ru", "r²SCAN": 1.0, "HSE06": 0.0, "DD-RSH-CAM": 0.0}, {"member": "Rh", "r²SCAN": 0.0, "HSE06": 0.0, "DD-RSH-CAM": 0.0}, {"member": "Pd", "r²SCAN": 0.0, "HSE06": 0.0, "DD-RSH-CAM": -1.0}, {"member": "Ag", "r²SCAN": -1.0, "HSE06": -1.0, "DD-RSH-CAM": -1.0}, {"member": "Cd", "r²SCAN": -1.0, "HSE06": -1.0, "DD-RSH-CAM": -1.0}, {"member": "In", "r²SCAN": 0.0, "HSE06": 0.0, "DD-RSH-CAM": 0.0}, {"member": "Sn", "r²SCAN": 1.0, "HSE06": 1.0, "DD-RSH-CAM": 1.0}, {"member": "Sb", "r²SCAN": 2.0, "HSE06": 2.0, "DD-RSH-CAM": 2.0}, {"member": "Ba", "r²SCAN": -1.0, "HSE06": -1.0, "DD-RSH-CAM": -1.0}, {"member": "La", "r²SCAN": 0.0, "HSE06": 0.0, "DD-RSH-CAM": 0.0}, {"member": "Ce", "r²SCAN": 1.0, "HSE06": 1.0, "DD-RSH-CAM": 1.0}, {"member": "Gd", "note": "Its 4f electrons are held in the core.", "r²SCAN": 0.0, "HSE06": 0.0, "DD-RSH-CAM": 0.0}, {"member": "Er", "note": "Its 4f electrons are held in the core.", "r²SCAN": 0.0, "HSE06": 0.0, "DD-RSH-CAM": 0.0}, {"member": "Hf", "r²SCAN": 1.0, "HSE06": 1.0, "DD-RSH-CAM": 1.0}, {"member": "Ta", "r²SCAN": 2.0, "HSE06": 2.0, "DD-RSH-CAM": 2.0}, {"member": "W", "r²SCAN": 2.0, "HSE06": 2.0, "DD-RSH-CAM": 2.0}, {"member": "Re", "r²SCAN": 1.0, "HSE06": 1.0, "DD-RSH-CAM": 1.0}, {"member": "Ir", "r²SCAN": 0.0, "HSE06": 0.0, "DD-RSH-CAM": 0.0}, {"member": "Au", "note": "It has no larger supercell.", "r²SCAN": -1.0}, {"member": "Pb", "r²SCAN": 1.0, "HSE06": 1.0, "DD-RSH-CAM": 1.0}, {"member": "Bi", "r²SCAN": 0.0, "HSE06": 0.0, "DD-RSH-CAM": 0.0}], "agreement": {"all methods": {"on_each_member's_sign": {"agree": 29, "disagree": 0, "too_close_to_tell": 16}, "on_each_pair's_order": {"agree": 724, "disagree": 0, "too_close_to_tell": 264}}, "DD-RSH-CAM against r²SCAN": {"on_each_member's_sign": {"agree": 29, "disagree": 0, "too_close_to_tell": 15}, "on_each_pair's_order": {"agree": 705, "disagree": 0, "too_close_to_tell": 241}, "mean_difference": -0.0682, "mean_absolute_difference_as_percent_of_the_mean_size": 7.5, "mean_absolute_difference_in_changes_between_members_as_percent_of_their_mean_size": 10.1}, "HSE06 against r²SCAN": {"on_each_member's_sign": {"agree": 29, "disagree": 0, "too_close_to_tell": 14}, "on_each_pair's_order": {"agree": 676, "disagree": 0, "too_close_to_tell": 227}, "mean_difference": -0.0698, "mean_absolute_difference_as_percent_of_the_mean_size": 7.5, "mean_absolute_difference_in_changes_between_members_as_percent_of_their_mean_size": 10.2}}}, {"quantity": "the distance from the guest to its nearest atom at that charge, in Å", "methods_and_checks": ["It is VASP's, in the first supercell, after a search in PBEsol, and wasn't checked against measurement. Each functional relaxes from the last one's structure, and stops once it's predicted to gain under 8 meV more (16 in r²SCAN, after its first step), so distances may be a few hundredths of an Å off its own minimum, or still the last one's."], "members": [{"member": "Li", "r²SCAN": 1.91}, {"member": "Be", "r²SCAN": 1.71}, {"member": "B", "r²SCAN": 1.53}, {"member": "C", "r²SCAN": 1.29}, {"member": "Na", "r²SCAN": 2.19}, {"member": "Mg", "r²SCAN": 2.05}, {"member": "Si", "r²SCAN": 1.65}, {"member": "P", "r²SCAN": 1.55}, {"member": "K", "note": "It has no larger supercell. In HSE06 and DD-RSH-CAM a state came from a start with a further trapped hole, which r²SCAN wasn't given.", "r²SCAN": 2.36}, {"member": "Ca", "r²SCAN": 2.22}, {"member": "Sc", "r²SCAN": 2.08}, {"member": "Ti", "r²SCAN": 1.95}, {"member": "V", "r²SCAN": 1.93}, {"member": "Cr", "note": "It has no larger supercell.", "r²SCAN": 1.99}, {"member": "Fe", "r²SCAN": 1.87}, {"member": "Co", "r²SCAN": 1.94}, {"member": "Ni", "r²SCAN": 2.05}, {"member": "Cu", "r²SCAN": 2.01}, {"member": "Zn", "r²SCAN": 1.92}, {"member": "Ga", "r²SCAN": 1.84}, {"member": "Ge", "r²SCAN": 1.78}, {"member": "As", "r²SCAN": 1.84}, {"member": "Sr", "r²SCAN": 2.31}, {"member": "Zr", "r²SCAN": 2.07}, {"member": "Nb", "r²SCAN": 1.97}, {"member": "Mo", "r²SCAN": 2.0}, {"member": "Ru", "r²SCAN": 2.0}, {"member": "Rh", "r²SCAN": 2.05}, {"member": "Pd", "r²SCAN": 2.03}, {"member": "Ag", "r²SCAN": 2.14}, {"member": "Cd", "r²SCAN": 2.22}, {"member": "In", "r²SCAN": 2.12}, {"member": "Sn", "r²SCAN": 2.04}, {"member": "Sb", "r²SCAN": 1.96}, {"member": "Ba", "r²SCAN": 2.3}, {"member": "La", "r²SCAN": 2.31}, {"member": "Ce", "r²SCAN": 2.19}, {"member": "Gd", "note": "Its 4f electrons are held in the core.", "r²SCAN": 2.22}, {"member": "Er", "note": "Its 4f electrons are held in the core.", "r²SCAN": 2.17}, {"member": "Hf", "r²SCAN": 2.04}, {"member": "Ta", "r²SCAN": 1.97}, {"member": "W", "r²SCAN": 1.93}, {"member": "Re", "r²SCAN": 2.03}, {"member": "Ir", "r²SCAN": 2.08}, {"member": "Au", "note": "It has no larger supercell.", "r²SCAN": 1.97}, {"member": "Pb", "r²SCAN": 2.11}, {"member": "Bi", "r²SCAN": 2.26}]}]}